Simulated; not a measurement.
{"material": "ScNi₂ on 3C-SiC(001)", "family": "contacts to silicon carbide", "design": {"semiconductor": "3C-SiC", "face": "(001)", "contact": "ScNi2"}, "name": "ScNi₂ on 3C-SiC(001)", "semiconductor": "3C-SiC", "semiconductor_face": "(001)", "contact": "ScNi2", "contact_structure": "relaxed from COD 1522484", "contact_space_group": "Fd-3m", "spin": "none, so any magnetic order is left out", "terminating_element": null, "segregated_element": null, "method": "Periodic cells of alternating semiconductor and contact, each with two interfaces and its own orientation of the contact, which takes the strain. The learned potential PET-MAD chose each cell's endings and arrangement. Our DFT code then relaxed all but the semiconductor's middle in r²SCAN (PAW, 480 eV). A barrier joins r²SCAN's Fermi level to the bulk's HSE06 band edges through the electrostatic potential in that middle, with spin–orbit coupling in the valence edge. It and the interface energy are means of the cell's two interfaces. The interface energy is against the bulk semiconductor and the strained contact, whose strain energy is the learned potential's, at the chemical potentials given, which are in the middle of any range that is left free, and against the pure element for any added atoms. That with no reservoir has each cell at the potentials that favour it least, of those that the two crystals allow. A relaxation has settled once its forces are under 0.12 eV/Å and the next step promises under 0.03 eV, or once they are under 0.35 eV/Å and two steps have gained under 0.03 eV.", "check_against_measurements": {"summary": "This method failed its comparison with measurements on such contacts. Against 8 published barriers of cleanly laid or reacted contacts on bare 6H-SiC, it was 0.39 eV off (root mean square), and 0.18 eV too high on average. Seven more, on oxygen-covered 3C-SiC, were 0.71 eV too low. Over all 15, the difference between two contacts was 0.51 eV off, which is worse than the 0.41 eV of predicting none, and had the right sign in only 12 of 23 pairs that differ by 0.2 eV or more. Most compounds, and interface energies, are unchecked. The calculated gaps are 0.11 to 0.14 eV under the measured ones in Hara's thesis (Kyoto University). So these values are this method's, and aren't known to be a real contact's.", "properties": {}}, "notes": ["with one cell, the barrier is that of the arrangement found, and another search could give a different one", "every interface is clean and at 0 K; the search lets the outer 3 to 4 Å of each crystal mix, which for a reactive metal can take up most or all of the contact, as that may be only 11 Å thick", "the search is short and can miss the lowest arrangement, and the barriers have no image lowering or band bending", "the k-mesh is shifted to leave out the zone's centre, so states at a band's very edge aren't sampled; a negative barrier means that the Fermi level lies in the band, and its size is rough", "VASP supplied the band edges' small steps from the k-mesh to the true extrema, and the spin–orbit shift"], "electron_barrier_eV": 0.75, "hole_barrier_eV": 1.47, "hse06_band_gap_eV": 2.22, "interface_energy_J_per_m2": 1.52, "interface_energy_with_no_reservoir_J_per_m2": 1.83, "values_are": "means over the cells", "cells_without_a_result": 0, "barrier_standard_error_eV": 0.27, "barrier_standard_error_is": "from the 0.27 eV by which such a contact's cells usually scatter", "chemical_potentials_against_the_elements_eV": {"Si": -0.36, "C": -0.36, "Sc": -0.75, "Ni": -0.38}, "cells": [{"contact_face": "(100)", "contact_strains_percent": [0.5, 0.5], "area_angstrom2": 47.4, "formula": "C45Ni34Sc18Si48", "electron_barrier_eV": 0.75, "hole_barrier_eV": 1.47, "interface_energy_J_per_m2": 1.52, "k_mesh": [4, 4, 1], "largest_force_eV_per_angstrom": 0.109, "relaxation_settled": true, "thickest_mixed_layer_angstrom": 0.1, "contact_atoms": 52, "contact_atoms_over_3.6_angstrom_from_the_semiconductors": 34, "structure_from_the_learned_potential": {"lattice_angstrom": [[3.079, 6.157, 0.0], [-6.157, 3.079, 0.0], [2.124, -0.05, 35.382]], "species": ["Ni", "Ni", "Ni", "Ni", "Sc", "Sc", "Ni", "Ni", "Ni", "Ni", "Sc", "Sc", "Si", "Ni", "Si", "Si", "Si", "C", "C", "C", "C", "C", "Si", "Si", "Si", "Si", "Si", "C", "C", "C", "C", "C", "Si", "Si", "Si", "Si", "Si", "C", "C", "C", "C", "C", "Si", "Si", "Si", "Si", "Si", "C", "C", "C", "C", "C", "Si", "Si", "Si", "Si", "Si", "C", "C", "C", "C", "C", "Si", "Si", "Si", "Si", "Si", "C", "C", "C", "C", "C", "Si", "Si", "Si", "Si", "Si", "C", "C", "C", "C", "C", "Si", "Si", "Si", "Si", "Si", "C", "C", "C", "C", "C", "Si", "Si", "Si", "Si", "Si", "C", "C", "C", "C", "C", "Si", "Si", "Si", "Ni", "Si", "Sc", "Sc", "Ni", "Ni", "Ni", "Ni", "Sc", "Sc", "Ni", "Ni", "Ni", "Ni", "Sc", "Sc", "Ni", "Ni", "Ni", "Ni", "Sc", "Sc", "Ni", "Ni", "Ni", "Ni", "Sc", "Sc", "Ni", "Ni", "Ni", "Ni", "Sc", "Sc", "Ni", "Ni", "Ni", "Ni", "Sc", "Sc"], "cartesian_positions_angstrom": [[-0.736, 0.884, -14.027], [-2.938, 7.826, -13.984], [-1.516, 3.2, -13.944], [-2.213, 5.505, -13.917], [-0.249, 7.414, -13.202], [1.064, 2.77, -13.104], [1.635, 5.44, -12.399], [-5.359, 3.283, -12.307], [-0.608, 4.605, -12.226], [-2.972, 4.062, -12.034], [-2.648, 6.636, -11.389], [-1.163, 1.683, -10.879], [-3.925, 2.353, -10.801], [-0.152, 6.445, -10.656], [-4.545, 4.639, -10.437], [1.239, 4.661, -10.371], [-1.58, 4.453, -10.226], [1.532, 3.107, -9.336], [1.483, 6.142, -9.279], [-1.581, 6.066, -9.27], [-4.564, 3.164, -9.226], [-1.52, 3.01, -9.153], [3.055, 6.162, -8.25], [-3.074, 6.188, -8.198], [-0.02, 6.162, -8.161], [-0.0, 3.061, -8.147], [-3.045, 3.081, -8.123], [-3.084, 7.714, -7.112], [0.012, 1.517, -7.09], [0.009, 4.614, -7.069], [-0.016, 7.692, -7.062], [-3.081, 4.65, -7.073], [-4.616, 4.618, -5.988], [-1.551, 7.702, -5.992], [-1.537, 4.626, -5.988], [-1.536, 1.532, -5.993], [1.544, 4.623, -5.994], [-4.619, 3.08, -4.897], [1.539, 3.082, -4.901], [1.543, 6.157, -4.898], [-1.541, 3.078, -4.904], [-1.542, 6.164, -4.897], [0.0, 6.157, -3.81], [-3.079, 3.079, -3.81], [-3.079, 6.157, -3.81], [0.0, 0.0, -3.81], [0.0, 3.079, -3.81], [-3.079, 1.539, -2.721], [-3.079, 4.618, -2.721], [-3.079, 7.696, -2.721], [0.0, 1.539, -2.721], [0.0, 4.618, -2.721], [1.539, 4.618, -1.633], [-1.539, 1.539, -1.633], [-1.539, 4.618, -1.633], [-1.539, 7.696, -1.633], [-4.618, 4.618, -1.633], [1.539, 6.157, -0.544], [-1.539, 3.079, -0.544], [-1.539, 6.157, -0.544], [-4.618, 3.079, -0.544], [1.539, 3.079, -0.544], [-3.079, 6.157, 0.544], [0.0, 0.0, 0.544], [0.0, 3.079, 0.544], [0.0, 6.157, 0.544], [-3.079, 3.079, 0.544], [-3.079, 7.696, 1.633], [0.0, 1.539, 1.633], [0.0, 4.618, 1.633], [-3.079, 1.539, 1.633], [-3.079, 4.618, 1.633], [-1.539, 4.618, 2.721], [-1.539, 7.696, 2.721], [-4.618, 4.618, 2.721], [1.539, 4.618, 2.721], [-1.539, 1.539, 2.721], [-1.539, 6.157, 3.81], [-4.618, 3.079, 3.81], [1.539, 3.079, 3.81], [1.539, 6.157, 3.81], [-1.539, 3.079, 3.81], [-0.001, 3.065, 4.902], [0.008, 6.158, 4.902], [-3.077, 3.079, 4.9], [-3.083, 6.157, 4.899], [-0.002, 0.002, 4.905], [0.008, 4.601, 5.972], [-3.07, 7.703, 5.978], [-3.106, 4.614, 5.984], [-3.053, 1.55, 6.0], [-0.014, 1.532, 6.022], [-1.537, 4.647, 7.033], [-1.517, 7.694, 7.056], [1.539, 4.595, 7.069], [-4.643, 4.619, 7.109], [-1.539, 1.515, 7.158], [-1.466, 6.173, 8.064], [-1.618, 3.13, 8.137], [-4.519, 6.113, 8.178], [1.556, 6.098, 8.187], [-4.642, 3.07, 8.245], [-2.908, 6.108, 9.138], [-3.118, 8.944, 9.278], [-3.095, 3.15, 9.347], [1.264, 4.462, 9.566], [-0.804, 3.764, 9.715], [-0.138, 6.529, 9.785], [-5.086, 5.05, 10.323], [-2.509, 4.717, 10.949], [-3.059, 7.08, 11.14], [-1.728, 2.33, 11.214], [2.27, 6.247, 11.309], [-4.297, 2.592, 12.012], [0.293, 4.375, 12.115], [-3.958, 5.477, 12.835], [-1.65, 6.176, 12.861], [-0.12, 1.676, 12.894], [0.668, 6.954, 12.936], [-3.543, 8.162, 13.791], [-2.061, 3.55, 13.694], [-0.898, 7.76, 14.575], [0.686, 3.158, 14.604], [-0.13, 5.447, 14.632], [-4.718, 3.928, 14.546], [-1.274, 1.25, 15.433], [-2.79, 5.831, 15.434], [-3.192, 3.157, 16.271], [1.435, 4.686, 16.315], [-0.878, 3.904, 16.313], [-2.416, 8.552, 16.287], [-5.11, 5.074, 17.134], [-0.494, 6.608, 17.158], [-2.426, 4.686, 18.012], [2.213, 6.232, 17.989], [-1.678, 2.37, 17.994], [-3.156, 7.005, 17.999], [0.264, 4.291, 18.86], [-4.319, 2.774, 18.856], [-1.638, 6.211, 19.744], [-0.123, 1.64, 19.667], [0.671, 6.963, 19.696], [-3.968, 5.487, 19.714], [-3.563, 8.124, 20.504], [-2.021, 3.56, 20.597]]}, "structure_relaxed_in_r2scan": {"lattice_angstrom": [[3.079, 6.157, 0.0], [-6.157, 3.079, 0.0], [2.134, -0.035, 35.388]], "species": ["Ni", "Ni", "Ni", "Ni", "Sc", "Sc", "Ni", "Ni", "Ni", "Ni", "Sc", "Sc", "Si", "Ni", "Si", "Si", "Si", "C", "C", "C", "C", "C", "Si", "Si", "Si", "Si", "Si", "C", "C", "C", "C", "C", "Si", "Si", "Si", "Si", "Si", "C", "C", "C", "C", "C", "Si", "Si", "Si", "Si", "Si", "C", "C", "C", "C", "C", "Si", "Si", "Si", "Si", "Si", "C", "C", "C", "C", "C", "Si", "Si", "Si", "Si", "Si", "C", "C", "C", "C", "C", "Si", "Si", "Si", "Si", "Si", "C", "C", "C", "C", "C", "Si", "Si", "Si", "Si", "Si", "C", "C", "C", "C", "C", "Si", "Si", "Si", "Si", "Si", "C", "C", "C", "C", "C", "Si", "Si", "Si", "Ni", "Si", "Sc", "Sc", "Ni", "Ni", "Ni", "Ni", "Sc", "Sc", "Ni", "Ni", "Ni", "Ni", "Sc", "Sc", "Ni", "Ni", "Ni", "Ni", "Sc", "Sc", "Ni", "Ni", "Ni", "Ni", "Sc", "Sc", "Ni", "Ni", "Ni", "Ni", "Sc", "Sc", "Ni", "Ni", "Ni", "Ni", "Sc", "Sc"], "cartesian_positions_angstrom": [[-0.731, 0.868, -14.047], [-2.97, 7.804, -13.996], [-1.519, 3.196, -13.973], [-2.23, 5.488, -13.945], [-0.221, 7.42, -13.19], [1.03, 2.758, -13.083], [1.618, 5.439, -12.405], [-5.351, 3.228, -12.325], [-0.626, 4.61, -12.26], [-2.99, 4.024, -12.049], [-2.655, 6.595, -11.408], [-1.168, 1.648, -10.826], [-3.94, 2.328, -10.788], [-0.16, 6.404, -10.65], [-4.543, 4.642, -10.446], [1.277, 4.666, -10.372], [-1.584, 4.451, -10.237], [1.536, 3.112, -9.337], [1.485, 6.147, -9.258], [-1.586, 6.061, -9.27], [-4.562, 3.17, -9.239], [-1.515, 3.028, -9.141], [3.064, 6.162, -8.236], [-3.075, 6.188, -8.192], [-0.019, 6.157, -8.145], [0.004, 3.062, -8.139], [-3.052, 3.09, -8.119], [-3.08, 7.714, -7.106], [0.018, 1.519, -7.085], [0.01, 4.614, -7.062], [-0.018, 7.694, -7.066], [-3.082, 4.649, -7.068], [-4.615, 4.618, -5.984], [-1.551, 7.702, -5.988], [-1.539, 4.625, -5.984], [-1.534, 1.534, -5.994], [1.545, 4.624, -5.99], [-4.618, 3.08, -4.897], [1.54, 3.082, -4.9], [1.544, 6.158, -4.9], [-1.541, 3.077, -4.905], [-1.54, 6.163, -4.898], [0.0, 6.157, -3.81], [-3.079, 3.079, -3.81], [-3.079, 6.157, -3.81], [0.0, 0.0, -3.81], [0.0, 3.079, -3.81], [-3.079, 1.539, -2.721], [-3.079, 4.618, -2.721], [-3.079, 7.696, -2.721], [0.0, 1.539, -2.721], [0.0, 4.618, -2.721], [1.539, 4.618, -1.633], [-1.539, 1.539, -1.633], [-1.539, 4.618, -1.633], [-1.539, 7.696, -1.633], [-4.618, 4.618, -1.633], [1.539, 6.157, -0.544], [-1.539, 3.079, -0.544], [-1.539, 6.157, -0.544], [-4.618, 3.079, -0.544], [1.539, 3.079, -0.544], [-3.079, 6.157, 0.544], [0.0, 0.0, 0.544], [0.0, 3.079, 0.544], [0.0, 6.157, 0.544], [-3.079, 3.079, 0.544], [-3.079, 7.696, 1.633], [0.0, 1.539, 1.633], [0.0, 4.618, 1.633], [-3.079, 1.539, 1.633], [-3.079, 4.618, 1.633], [-1.539, 4.618, 2.721], [-1.539, 7.696, 2.721], [-4.618, 4.618, 2.721], [1.539, 4.618, 2.721], [-1.539, 1.539, 2.721], [-1.539, 6.157, 3.81], [-4.618, 3.079, 3.81], [1.539, 3.079, 3.81], [1.539, 6.157, 3.81], [-1.539, 3.079, 3.81], [-0.003, 3.067, 4.898], [0.006, 6.162, 4.902], [-3.077, 3.08, 4.896], [-3.083, 6.158, 4.895], [-0.003, 0.005, 4.9], [0.004, 4.6, 5.976], [-3.073, 7.706, 5.973], [-3.108, 4.615, 5.978], [-3.057, 1.554, 5.995], [-0.016, 1.536, 6.016], [-1.549, 4.644, 7.029], [-1.521, 7.699, 7.05], [1.541, 4.599, 7.056], [-4.647, 4.62, 7.103], [-1.542, 1.524, 7.145], [-1.487, 6.18, 8.052], [-1.63, 3.134, 8.147], [-4.52, 6.111, 8.18], [1.551, 6.104, 8.168], [-4.648, 3.072, 8.247], [-2.912, 6.109, 9.146], [-3.123, 8.975, 9.281], [-3.099, 3.156, 9.355], [1.297, 4.458, 9.563], [-0.783, 3.752, 9.695], [-0.106, 6.528, 9.734], [-5.053, 5.043, 10.334], [-2.48, 4.705, 10.96], [-3.066, 7.07, 11.169], [-1.689, 2.345, 11.23], [2.26, 6.234, 11.313], [-4.295, 2.564, 11.999], [0.274, 4.402, 12.097], [-3.95, 5.469, 12.856], [-1.655, 6.175, 12.886], [-0.108, 1.649, 12.905], [0.674, 6.964, 12.954], [-3.55, 8.16, 13.797], [-2.063, 3.538, 13.682], [-0.888, 7.751, 14.596], [0.682, 3.148, 14.601], [-0.115, 5.438, 14.637], [-4.718, 3.921, 14.551], [-1.272, 1.259, 15.44], [-2.781, 5.829, 15.433], [-3.19, 3.16, 16.277], [1.441, 4.676, 16.315], [-0.871, 3.897, 16.309], [-2.414, 8.55, 16.294], [-5.094, 5.068, 17.137], [-0.49, 6.598, 17.159], [-2.408, 4.683, 18.016], [2.204, 6.225, 17.991], [-1.672, 2.364, 17.994], [-3.159, 7.0, 17.993], [0.268, 4.283, 18.864], [-4.303, 2.774, 18.858], [-1.638, 6.22, 19.74], [-0.125, 1.625, 19.663], [0.666, 6.974, 19.7], [-3.968, 5.474, 19.7], [-3.56, 8.125, 20.5], [-2.023, 3.571, 20.614]]}}], "notes_on_the_results": {"notes": ["the search could add or remove atoms at the chemical potentials given, as if from a reservoir, and the interface energy includes what that gained; had the two crystals been their only source, with pure elements left over, the same cells would give 1.83 J/m², or less if those elements reacted in turn"]}, "run_times": ["structure search with the learned potential PET-MAD (145 atoms): 1,075 s on 16 vCPUs (AMD EPYC).", "r²SCAN relaxation in our DFT code (145 atoms): 95 s on 16 vCPUs (AMD EPYC).", "r²SCAN single point in our DFT code (145 atoms): 568 s on 16 vCPUs (AMD EPYC)."]}